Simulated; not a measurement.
{"formula": "Ba3MgSn2", "space_group": "Ibam", "property": "spin–orbit splittings at the band edges", "method": {"name": "r²SCAN with spin–orbit coupling", "program": "dft", "known_error": "In our tests on 11 semiconductors with no atom heavier than tellurium, r²SCAN's split-off energies were typically 5% under the measured ones (in Carrier and Wei, arXiv:cond-mat/0403409), while its gaps are usually too narrow, and its spin splittings have had only one test against measurement (Sakano et al., arXiv:1205.3005)."}, "notes": ["The bands, and so the gap, were made self-consistent with spin–orbit coupling, with no atom moved.", "The crystal has an inversion, which with time reversal keeps every level twofold, so no band's spins are split."], "caution": "The crystal's structure or ground state is in some doubt; see the notes after the results.", "structure": {"cell": {"a": 8.237, "b": 16.09, "c": 7.333}, "sites": [["Ba", "4a", 0, 0, 0.25], ["Ba", "8j", 0.1884, 0.3229, 0], ["Mg", "4b", 0.5, 0, 0.25], ["Sn", "8j", 0.2116, 0.6091, 0]], "relaxed_in": "r²SCAN", "starting_structure": "a calculated one from the Alexandria database"}, "values": {"r²SCAN_gap_without_the_coupling_eV": 0.4, "r²SCAN_gap_with_the_coupling_eV": 0.39, "valence_top_at": "Γ", "conduction_bottom_at": "Γ", "valence_spin_splitting_meV": 0, "valence_spin_splitting_coefficient_α_eV_Å": 0, "conduction_spin_splitting_meV": 0, "conduction_spin_splitting_coefficient_α_eV_Å": 0}, "ground_state": {"method": "r²SCAN", "program": "dft", "energy_above_hull_meV_per_atom": 82, "magnetic_order": "none"}, "notes_on_the_results": {"notes": ["Without the coupling, neither edge is a threefold level that lies clear of the other bands, so no split-off energy is given.", "The remaining notes are on the crystal's structure and ground state.", "In r²SCAN, a gap as narrow as this crystal's is often half the real one, or less."]}, "run_times": {"this_property": ["r²SCAN+SOC single point with band energies (12 atoms, 32 k-points, with a search for the band edges over many further k-points): 25 s on 16 vCPUs (AMD EPYC)."]}}